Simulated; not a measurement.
{"step": "SiClOC(CH3)(CHC(CH3)(O))* → acac* + SiCl*", "abbreviations": {"acac": "acetylacetonate, C5H7O2"}, "face": "CoSi₂(111)", "about": "Part of a network of reactions for the thermal atomic layer deposition of CoSi2 on itself. The slab was cut from the crystal at rev-vdW-DF2's lattice (a = 5.349 Å), and is 10.7 Å thick, with its lowest 50% of atoms held and Si outermost. In rev-vdW-DF2 it had the lowest surface energy of 18 endings of 9 low-index faces that aren't polar, each in its smallest cell, at chemical potentials midway between those of the film's equilibria with its two neighbouring solids. In rev-vdW-DF2's tests of this slab with Cl, CO and an adatom, a finer k-mesh than the energies' moved an energy of adsorption by up to 0.02 eV (1.6%), a wider cell (where the site was the same) by 0.01 eV (1.2%), and more held layers by 0.09 eV (7.5%), where the percentages are of those energies' mean size.", "method": "Plane-wave PAW DFT in our DFT code. rev-vdW-DF2 made the structures and vibrations, from starts that learned potentials proposed, and r²SCAN+rVV10, optB88-vdW and RPBE are single points on those structures. optB88-vdW is close kin to rev-vdW-DF2, so their agreement shows little, and RPBE has no dispersion, so it binds large fragments too weakly. A star marks what is adsorbed. Each fragment is alone in its cell on a clean face, where a film that grows is crowded and rough. Energies are electronic, with no zero-point energy unless they say so. The slab is Co36Si72, with its lowest 54 atoms held, in a cell of 1.12 nm² by 27.5 Å, with a dipole correction. Its k-mesh is 2×2 shifted for structures and 3×3 shifted for energies, which are extrapolated from a Gaussian smearing of 0.2 eV. Each energy had a search for lower electronic states. rev-vdW-DF2's also tested for a magnet, and the other methods have spin only where it found one. Wavenumbers are with the slab held still, so by the reduced mass the stretch of a bond to one of its atoms is too low, by up to about half where that atom is much the lighter. Reactants and products are each at their lowest found, and apart, from runs that aren't among those timed here. Atoms count as bonded within 1.22 times the sum of their covalent radii plus 0.1 Å, and hollows of different stacking aren't told apart.", "search": "The learned potential PET-MAD began 18 scans and 40 guesses with the bonds half made, and refined the lowest, which it also tried at 24 other places. Another learned potential climbed from 32 copies of the lowest tops. DFT tried 4 of the lowest paths, and a lower one may exist. Moves between sites and conformers are taken to be faster than the step. One calculator jumped between all these structures, which is the likely cause of any warning on its trajectory's energy.", "known_errors": ["Against 15 barriers of small molecules on Ru, Rh, Ir and NiAl, derived from measurements (three are those of functionals that match molecular beams, one of them RPBE), the mean absolute error was 0.41 eV (46% of the mean size) in rev-vdW-DF2, 0.50 (55%) in r²SCAN+rVV10, 0.35 (39%) in optB88-vdW and 0.16 (18%) in RPBE. On average rev-vdW-DF2 put the 7 from the gas 0.56 eV (77%) too low, the 5 splittings on the surface 0.29 eV (31%) too low and the 3 recombinations 0.28 eV (22%) too high. In rev-vdW-DF2, 29 differences between them of over 0.2 eV (0.87 on average) were 58% off, and 86% had the right sign. So rev-vdW-DF2 missed our pass mark (0.2 eV and 25%, with differences under 50% off and 85% right in sign). RPBE met it. Trends between faces are barely tested. No measured case had a halogen, a precursor or a large ligand, or was on Mo or a silicide.", "A random 162 steps were searched again on PET-MAD alone, about three times as hard and from another seed. In rev-vdW-DF2 its top was over 0.1 eV lower (about 14% of a typical barrier) in 24, and that much higher in 11. Only 10 of the lower ones were converged saddles that lead to the products, and those were at most 0.5 eV lower.", "As a test of the program alone, VASP made r²SCAN+rVV10 single points on the same structures for 1099 steps of smaller fragments without spin. Its barriers differed from our DFT code's by a mean 0.004 eV (0.6% of their mean size), and by at most 0.03."], "outcome": "The top is a saddle that was converged on DFT's forces, with a negative curvature along its mode. DFT relaxations from its two sides gave the structures before and after it. Those could stop at 0.05 eV/Å, so either may be a shelf and no true minimum.", "top_above_the_reactants_eV": {"rev-vdW-DF2": 1.1, "r²SCAN+rVV10": 1.27, "optB88-vdW": 1.01, "RPBE": 1.01, "range": "0.26 eV, 24% of their mean size (0.26 eV without RPBE)"}, "reaction_energy_eV": {"rev-vdW-DF2": 0.48, "r²SCAN+rVV10": 0.39, "optB88-vdW": 0.5, "RPBE": -0.2, "range": "0.70 eV, 178% of their mean size (0.11 eV without RPBE)", "signs": "differ, but only by RPBE's"}, "rates": {"about": "By transition-state theory, at kT/h over the highest in free energy of the top and the two sides, with no tunnelling, diffusion or count of equivalent paths. Where two fragments meet, a constant is per site, and is to be multiplied by both coverages. The adsorbate's atoms vibrate harmonically on a rigid slab, with imaginary modes and those under 50 cm⁻¹ raised to that, which understates the entropy of what is loosely bound.", "°C": [200, 300, 400], "forward": {"rev-vdW-DF2_zero_point_change_to_the_top_eV": -0.03, "rev-vdW-DF2_prefactor_over_the_top_at_300_°C_per_s": "1.1e+13", "log10_rate_constant_per_s": {"rev-vdW-DF2": [1.5, 3.6, 5.0], "r²SCAN+rVV10": [-0.2, 2.2, 3.8], "optB88-vdW": [2.6, 4.4, 5.8], "RPBE": [2.5, 4.4, 5.7], "range": [2.8, 2.2, 2.0], "range_without_RPBE": [2.8, 2.2, 2.0]}}, "backward": {"rev-vdW-DF2_zero_point_change_to_the_top_eV": 0.0, "rev-vdW-DF2_prefactor_over_the_top_at_300_°C_per_s": "1.1e+11", "log10_rate_constant_per_s": {"rev-vdW-DF2": [4.4, 5.6, 6.4], "r²SCAN+rVV10": [1.8, 3.4, 4.5], "optB88-vdW": [5.8, 6.7, 7.3], "RPBE": [-1.8, 0.4, 2.0], "range": [7.6, 6.3, 5.3], "range_without_RPBE": [4.0, 3.3, 2.8]}}}, "in_rev-vdW-DF2": {"apart": {"SiClOC(CH3)(CHC(CH3)(O))*": "O to 1 Si; C to 1 Co; C to 1 Si; Si to 1 Co and 2 Si", "acac*": "O to 1 Si (×2)", "SiCl*": "Si to 3 Co and 4 Si"}, "along_the_path": {"before": {"eV_against_the_top_on_the_structures_mesh": -0.33, "parting_O14–Si15_Å": 1.8, "bonded": "C to 1 Si; O to 1 Co and 1 Si; O to 1 Si; Si to 1 Co and 2 Si"}, "top": {"eV_against_the_top_on_the_structures_mesh": 0.0, "parting_O14–Si15_Å": 2.62, "bonded": "C to 1 Si; O to 1 Co and 1 Si; O to 1 Si; Si to 1 Co and 2 Si"}, "after": {"eV_against_the_top_on_the_structures_mesh": -0.11, "parting_O14–Si15_Å": 3.15, "bonded": "C to 1 Si; O to 1 Co and 1 Si; O to 1 Si; Si to 1 Co and 2 Si"}}, "at_the_top": {"bonds_to_the_slab_Å": {"C5–Si(s)": [2.06], "O6–Si(s)": [1.76], "O6–Co(s)": [2.06], "O14–Si(s)": [1.71], "Si15–Co(s)": [2.13], "Si15–Si(s)": [2.35, 2.63]}, "own_bonds_Å": {"C1–C5": 1.52, "C5–O6": 1.48, "C5–C7": 1.49, "C7–C9": 1.35, "C9–C10": 1.49, "C9–O14": 1.38, "Si15–Cl16": 2.06}, "bader_charge_e": -1.76, "bader_charges_e": {"C1": 0.03, "C5": -0.04, "O6": -1.24, "C7": -0.03, "C9": 0.48, "C10": 0.04, "O14": -1.35, "Si15": 0.94, "Cl16": -0.71}, "work_function_eV": {"clean": 5.15, "with_it": 4.45}, "d_band_centre_of_the_bonded_atoms_when_clean_eV": -1.26, "largest_move_of_a_slab_atom_Å": 0.22, "wavenumbers_cm-1": "87i 56 63 89 112 137 151 187 195 217 225 230 247 260 313 347 405 457 481 511 574 620 646 749 799 872 934 999 1014 1020 1038 1152 1161 1295 1345 1358 1409 1413 1422 1431 1629 2923 2927 2978 2993 3015 3036 3066", "structure_Å": "C1 0.00 0.00 2.63; H2 -0.94 0.07 2.08; H3 0.22 0.99 3.06; H4 -0.13 -0.72 3.46; C5 1.14 -0.45 1.74; O6 0.84 -1.77 1.16; C7 2.42 -0.49 2.50; H8 2.55 0.37 3.16; C9 3.43 -1.39 2.50; C10 4.64 -1.30 3.36; H11 4.61 -0.41 4.01; H12 4.73 -2.20 3.99; H13 5.55 -1.25 2.73; O14 3.43 -2.52 1.70; Si15 3.25 -5.11 1.41; Cl16 3.73 -5.26 3.42; Si(s) 1.47 0.74 0.09; Co(s) 1.57 -1.49 -0.75; Si(s) -0.42 -2.47 0.14; Si(s) 3.50 -2.49 -0.01; Co(s) 3.47 -4.67 -0.66; Si(s) 1.39 -5.84 0.17; Si(s) 5.38 -5.84 0.03"}}, "run_times": ["a search for a fragment's poses with the learned potential PET-MAD (124 atoms): 1,559 s on 16 vCPUs (AMD EPYC).", "a search for a step's saddles with the learned potential PET-MAD (124 atoms): 4,113 s on 16 vCPUs (AMD EPYC).", "rev-vdW-DF2 search for a saddle and its ends in our DFT code, with the learned potential PET-MAD choosing the steps, 2 runs (124 atoms): 575 to 1,533 s each on 16 vCPUs (AMD EPYC, Intel Xeon).", "rev-vdW-DF2 relaxation of a slab in our DFT code (108 atoms): 32 s on 16 vCPUs (AMD EPYC).", "rev-vdW-DF2 single point on a slab in our DFT code, with a search for lower electronic states, 3 runs (108 to 124 atoms): 19 to 372 s each on 16 vCPUs (AMD EPYC).", "r²SCAN+rVV10 single point on a slab in our DFT code, with a search for lower electronic states, 2 runs (108 to 124 atoms): 115 to 266 s each on 16 vCPUs (AMD EPYC).", "optB88-vdW single point on a slab in our DFT code, with a search for lower electronic states, 2 runs (108 to 124 atoms): 45 to 83 s each on 16 vCPUs (AMD EPYC).", "RPBE single point on a slab in our DFT code, with a search for lower electronic states, 2 runs (108 to 124 atoms): 34 to 73 s each on 16 vCPUs (AMD EPYC).", "searches for saddles and their ends with a learned potential, and not DFT (124 atoms): 45 s on one shared H100.", "rev-vdW-DF2 force constants of an adsorbate by finite differences in our DFT code, 3 runs (124 atoms): 708 to 996 s each on 16 vCPUs (AMD EPYC)."]}